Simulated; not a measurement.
{"series": "N at the O vacancy of amorphous SiO₂ in a stack of SiO₂ on Si(001) (model 3), by its depth at interface 1, Si(001) under SiO₂", "what_changes": "its depth, and with it the local bonds and strain, which differ from site to site", "about": "These values are gathered from the members' own records, and the series may have further members that aren't given here. A pair of members is compared in the methods that have both. The methods disagree on it if two put it in opposite orders, each by more than any stated margin, and it's otherwise too close to tell if one is within that margin. Signs are counted likewise. A percentage is null where the mean size is within the margin. Agreement between methods doesn't show that they're right.", "quantities": [{"quantity": "the binding energy against the free atoms or radicals, in eV, with the Fermi level at mid-gap in Si", "methods_and_checks": ["Plane-wave PAW DFT, with waves that fade out about a cutoff of 510 eV and end at 561, the one k-point (¼, ¼, ¼) and 0.01 eV of Gaussian smearing. The meta-GGA r²SCAN and the screened hybrid HSE06 each relaxed all the atoms, at a fixed lattice. The learned potential PET-MAD proposed the forms. Each defect is in its lowest held charge, and a group such as OH is whole unless a note says otherwise. A layer's band edges are calculated apart, in the same functional on a k-mesh, and lined up by the potential at its inner atoms. They are the bulk material's, and lack a thin layer's confinement, though a monolayer's are those of the lone sheet. A crystal's have r²SCAN's shift from spin–orbit coupling, which nothing else has, and a glass's lie in the tails of its bands. Against 10 measured activation energies of H₂'s reaction with dangling bonds and of the H's loss, with zero-point terms, HSE06 was 0.35 eV off on average (16% of their size). That missed our marks, but beat predicting no change between like cases. The others' mean misses were: HISS 0.36 eV (17%), r²SCAN 0.39 eV (18%). At the Si and Ge of a channel, its barriers counted from H₂ in the gas were on average 0.33 eV too low (21%), and its energies to free an H atom 0.48 eV too high (18%). Some of the measured barriers count from H₂ dissolved in the oxide, which could move that first error by 0.1 eV (6%) either way. Those are all in Si, SiGe, SiC or SiO₂, and no other material's, passivant's or step's energy was checked. r²SCAN's anharmonic X–H stretches were on average 2.6% from 12 measured ones, some of them on free surfaces. That failed our check, as it did no better between like cases than predicting no change. Against 10 measured levels of dangling bonds at Si and SiC under SiO₂, HSE06 was 0.58 eV off on average (28% of the gap). That failed our check, as it did no better between like cases than predicting no change. On Si its +1/0 levels were on average 0.31 eV too low (28%), and its 0/−1 levels 0.13 eV too high (12%). On SiC those of a C adatom over a second-layer C, which may not be the measured centre, were 2.01 eV too high (62%). Against 46 measured levels of main-group defects in bulk crystals, placed in the middle of such stacks' channels, HSE06 gave a value for 43, and was 0.13 eV off on average (7% of the gap). That missed our marks, but beat predicting no change between like cases. Against 24 measured levels of transition metals placed likewise, HSE06 was 0.18 eV off on average (13% of the gap). That passed our check. Against 9 measured levels in insulators, which are less surely assigned, HSE06 gave a value for 7, and was 0.54 eV off on average (8% of the insulator's calculated gap), mostly too low. That missed our marks, but beat predicting no change between like cases. Against 36 measured valence offsets at insulators, HSE06 was 0.73 eV off on average (36% of their size), mostly too low. That missed our marks, but beat predicting no change between like cases. HSE06's isotropic hyperfine couplings were a median of 22% from 9 measured ones. That missed our marks, but beat predicting no change between like cases. For SiO₂ on Si(001) (model 3), the HSE06 barrier for holes from Si into amorphous SiO₂, as a mean over its interfaces, is 0.69 eV (15%) under the median of 4 laboratories' measurements. For SiO₂ on Si(001) (model 3), the HSE06 barrier for electrons from the valence edge of Si into amorphous SiO₂, as a mean over its interfaces, is 0.55 eV (13%) under the median of 2 laboratories' measurements. On SiO₂ on Si(001) (model 3): The disorder of so small a cell leaves a built-in field of about 0.5 V/nm in the film, in HSE06, which shifts its levels with depth."], "members": [{"member": "at a depth of -0.3 Å (O208, which was bonded to two Si)", "note": "At mid-gap HSE06 has the charge 0 when bare, and −1 with the passivant. With the passivant: In HSE06 these atoms have left their sites in the clean stack, by up to 2.2 Å: in charge +1, N209. The energies and levels of such a charge include that rearrangement.", "HSE06": 5.71, "HISS": 5.73, "r²SCAN": 5.94}, {"member": "at a depth of 0.4 Å (O203, which was bonded to two Si)", "note": "In HSE06's charge +1, 0 and −1 the passivated vacancy has moved or spread, by the test that the bare one has. Such a charge's energies and levels include that rearrangement.", "HSE06": 6.52, "HISS": 6.52, "r²SCAN": 6.69}, {"member": "at a depth of 1.8 Å (O200, which was bonded to two Si)", "note": "Bare: In charge 0 the atoms ended in different forms in HSE06 and r²SCAN, so part of their difference is one of structure. With the passivant: In HSE06 these atoms have left their sites in the clean stack, by up to 2.2 Å: in charge +1, 0 and −1, N209. The energies and levels of such a charge include that rearrangement. With the passivant: In HSE06's charge 0 one of the stack's own H atoms has left its bond (Si100–H106), which makes another defect. Its energy and levels include that reaction."}, {"member": "at a depth of 5.6 Å (O153, which was bonded to two Si)", "note": "At mid-gap HSE06 has the charge 0 when bare, and −1 with the passivant. Bare: In HSE06 these atoms have left their sites in the clean stack, by up to 1.8 Å: in charge +2, Si118, Si137, O152 and O188; in charge +1, Si137. The energies and levels of such a charge include that rearrangement.", "HSE06": 6.29, "HISS": 6.36, "r²SCAN": 6.42}]}, {"quantity": "the energy that passivation takes up, in eV, with atoms exchanged with their elements and the Fermi level at mid-gap in Si", "methods_and_checks": ["Plane-wave PAW DFT, with waves that fade out about a cutoff of 510 eV and end at 561, the one k-point (¼, ¼, ¼) and 0.01 eV of Gaussian smearing. The meta-GGA r²SCAN and the screened hybrid HSE06 each relaxed all the atoms, at a fixed lattice. The learned potential PET-MAD proposed the forms. Each defect is in its lowest held charge, and a group such as OH is whole unless a note says otherwise. A layer's band edges are calculated apart, in the same functional on a k-mesh, and lined up by the potential at its inner atoms. They are the bulk material's, and lack a thin layer's confinement, though a monolayer's are those of the lone sheet. A crystal's have r²SCAN's shift from spin–orbit coupling, which nothing else has, and a glass's lie in the tails of its bands. Against 10 measured activation energies of H₂'s reaction with dangling bonds and of the H's loss, with zero-point terms, HSE06 was 0.35 eV off on average (16% of their size). That missed our marks, but beat predicting no change between like cases. The others' mean misses were: HISS 0.36 eV (17%), r²SCAN 0.39 eV (18%). At the Si and Ge of a channel, its barriers counted from H₂ in the gas were on average 0.33 eV too low (21%), and its energies to free an H atom 0.48 eV too high (18%). Some of the measured barriers count from H₂ dissolved in the oxide, which could move that first error by 0.1 eV (6%) either way. Those are all in Si, SiGe, SiC or SiO₂, and no other material's, passivant's or step's energy was checked. r²SCAN's anharmonic X–H stretches were on average 2.6% from 12 measured ones, some of them on free surfaces. That failed our check, as it did no better between like cases than predicting no change. Against 10 measured levels of dangling bonds at Si and SiC under SiO₂, HSE06 was 0.58 eV off on average (28% of the gap). That failed our check, as it did no better between like cases than predicting no change. On Si its +1/0 levels were on average 0.31 eV too low (28%), and its 0/−1 levels 0.13 eV too high (12%). On SiC those of a C adatom over a second-layer C, which may not be the measured centre, were 2.01 eV too high (62%). Against 46 measured levels of main-group defects in bulk crystals, placed in the middle of such stacks' channels, HSE06 gave a value for 43, and was 0.13 eV off on average (7% of the gap). That missed our marks, but beat predicting no change between like cases. Against 24 measured levels of transition metals placed likewise, HSE06 was 0.18 eV off on average (13% of the gap). That passed our check. Against 9 measured levels in insulators, which are less surely assigned, HSE06 gave a value for 7, and was 0.54 eV off on average (8% of the insulator's calculated gap), mostly too low. That missed our marks, but beat predicting no change between like cases. Against 36 measured valence offsets at insulators, HSE06 was 0.73 eV off on average (36% of their size), mostly too low. That missed our marks, but beat predicting no change between like cases. HSE06's isotropic hyperfine couplings were a median of 22% from 9 measured ones. That missed our marks, but beat predicting no change between like cases. For SiO₂ on Si(001) (model 3), the HSE06 barrier for holes from Si into amorphous SiO₂, as a mean over its interfaces, is 0.69 eV (15%) under the median of 4 laboratories' measurements. For SiO₂ on Si(001) (model 3), the HSE06 barrier for electrons from the valence edge of Si into amorphous SiO₂, as a mean over its interfaces, is 0.55 eV (13%) under the median of 2 laboratories' measurements. On SiO₂ on Si(001) (model 3): The disorder of so small a cell leaves a built-in field of about 0.5 V/nm in the film, in HSE06, which shifts its levels with depth."], "members": [{"member": "at a depth of -0.3 Å (O208, which was bonded to two Si)", "note": "At mid-gap HSE06 has the charge 0 when bare, and −1 with the passivant. With the passivant: In HSE06 these atoms have left their sites in the clean stack, by up to 2.2 Å: in charge +1, N209. The energies and levels of such a charge include that rearrangement.", "HSE06": -0.81, "HISS": -1.04, "r²SCAN": -1.15}, {"member": "at a depth of 0.4 Å (O203, which was bonded to two Si)", "note": "In HSE06's charge +1, 0 and −1 the passivated vacancy has moved or spread, by the test that the bare one has. Such a charge's energies and levels include that rearrangement.", "HSE06": -1.61, "HISS": -1.83, "r²SCAN": -1.9}, {"member": "at a depth of 1.8 Å (O200, which was bonded to two Si)", "note": "Bare: In charge 0 the atoms ended in different forms in HSE06 and r²SCAN, so part of their difference is one of structure. With the passivant: In HSE06 these atoms have left their sites in the clean stack, by up to 2.2 Å: in charge +1, 0 and −1, N209. The energies and levels of such a charge include that rearrangement. With the passivant: In HSE06's charge 0 one of the stack's own H atoms has left its bond (Si100–H106), which makes another defect. Its energy and levels include that reaction."}, {"member": "at a depth of 5.6 Å (O153, which was bonded to two Si)", "note": "At mid-gap HSE06 has the charge 0 when bare, and −1 with the passivant. Bare: In HSE06 these atoms have left their sites in the clean stack, by up to 1.8 Å: in charge +2, Si118, Si137, O152 and O188; in charge +1, Si137. The energies and levels of such a charge include that rearrangement.", "HSE06": -1.38, "HISS": -1.68, "r²SCAN": -1.64}]}, {"quantity": "the level +1/0 with the passivant, in eV over the valence edge of Si", "methods_and_checks": ["Plane-wave PAW DFT, with waves that fade out about a cutoff of 510 eV and end at 561, the one k-point (¼, ¼, ¼) and 0.01 eV of Gaussian smearing. The meta-GGA r²SCAN and the screened hybrid HSE06 each relaxed all the atoms, at a fixed lattice. The learned potential PET-MAD proposed the forms. Each defect is in its lowest held charge, and a group such as OH is whole unless a note says otherwise. A layer's band edges are calculated apart, in the same functional on a k-mesh, and lined up by the potential at its inner atoms. They are the bulk material's, and lack a thin layer's confinement, though a monolayer's are those of the lone sheet. A crystal's have r²SCAN's shift from spin–orbit coupling, which nothing else has, and a glass's lie in the tails of its bands. Against 10 measured activation energies of H₂'s reaction with dangling bonds and of the H's loss, with zero-point terms, HSE06 was 0.35 eV off on average (16% of their size). That missed our marks, but beat predicting no change between like cases. The others' mean misses were: HISS 0.36 eV (17%), r²SCAN 0.39 eV (18%). At the Si and Ge of a channel, its barriers counted from H₂ in the gas were on average 0.33 eV too low (21%), and its energies to free an H atom 0.48 eV too high (18%). Some of the measured barriers count from H₂ dissolved in the oxide, which could move that first error by 0.1 eV (6%) either way. Those are all in Si, SiGe, SiC or SiO₂, and no other material's, passivant's or step's energy was checked. r²SCAN's anharmonic X–H stretches were on average 2.6% from 12 measured ones, some of them on free surfaces. That failed our check, as it did no better between like cases than predicting no change. Against 10 measured levels of dangling bonds at Si and SiC under SiO₂, HSE06 was 0.58 eV off on average (28% of the gap). That failed our check, as it did no better between like cases than predicting no change. On Si its +1/0 levels were on average 0.31 eV too low (28%), and its 0/−1 levels 0.13 eV too high (12%). On SiC those of a C adatom over a second-layer C, which may not be the measured centre, were 2.01 eV too high (62%). Against 46 measured levels of main-group defects in bulk crystals, placed in the middle of such stacks' channels, HSE06 gave a value for 43, and was 0.13 eV off on average (7% of the gap). That missed our marks, but beat predicting no change between like cases. Against 24 measured levels of transition metals placed likewise, HSE06 was 0.18 eV off on average (13% of the gap). That passed our check. Against 9 measured levels in insulators, which are less surely assigned, HSE06 gave a value for 7, and was 0.54 eV off on average (8% of the insulator's calculated gap), mostly too low. That missed our marks, but beat predicting no change between like cases. Against 36 measured valence offsets at insulators, HSE06 was 0.73 eV off on average (36% of their size), mostly too low. That missed our marks, but beat predicting no change between like cases. HSE06's isotropic hyperfine couplings were a median of 22% from 9 measured ones. That missed our marks, but beat predicting no change between like cases. For SiO₂ on Si(001) (model 3), the HSE06 barrier for holes from Si into amorphous SiO₂, as a mean over its interfaces, is 0.69 eV (15%) under the median of 4 laboratories' measurements. For SiO₂ on Si(001) (model 3), the HSE06 barrier for electrons from the valence edge of Si into amorphous SiO₂, as a mean over its interfaces, is 0.55 eV (13%) under the median of 2 laboratories' measurements. On SiO₂ on Si(001) (model 3): The disorder of so small a cell leaves a built-in field of about 0.5 V/nm in the film, in HSE06, which shifts its levels with depth."], "members": [{"member": "at a depth of -0.3 Å (O208, which was bonded to two Si)", "note": "In HSE06 these two charges are never the lowest together. With the passivant: In HSE06 these atoms have left their sites in the clean stack, by up to 2.2 Å: in charge +1, N209. The energies and levels of such a charge include that rearrangement.", "HSE06": 0.75, "HISS": 0.99, "TASK": 0.27, "r²SCAN": 0.33}, {"member": "at a depth of 0.4 Å (O203, which was bonded to two Si)", "note": "In HSE06's charge +1, 0 and −1 the passivated vacancy has moved or spread, by the test that the bare one has. Such a charge's energies and levels include that rearrangement.", "HSE06": 0.53, "HISS": 0.71, "TASK": 0.2, "r²SCAN": 0.26}, {"member": "at a depth of 1.8 Å (O200, which was bonded to two Si)", "note": "Bare: In charge 0 the atoms ended in different forms in HSE06 and r²SCAN, so part of their difference is one of structure. With the passivant: In HSE06 these atoms have left their sites in the clean stack, by up to 2.2 Å: in charge +1, 0 and −1, N209. The energies and levels of such a charge include that rearrangement. With the passivant: In HSE06's charge 0 one of the stack's own H atoms has left its bond (Si100–H106), which makes another defect. Its energy and levels include that reaction."}]}, {"quantity": "the level 0/−1 with the passivant, in eV over the valence edge of Si", "methods_and_checks": ["Plane-wave PAW DFT, with waves that fade out about a cutoff of 510 eV and end at 561, the one k-point (¼, ¼, ¼) and 0.01 eV of Gaussian smearing. The meta-GGA r²SCAN and the screened hybrid HSE06 each relaxed all the atoms, at a fixed lattice. The learned potential PET-MAD proposed the forms. Each defect is in its lowest held charge, and a group such as OH is whole unless a note says otherwise. A layer's band edges are calculated apart, in the same functional on a k-mesh, and lined up by the potential at its inner atoms. They are the bulk material's, and lack a thin layer's confinement, though a monolayer's are those of the lone sheet. A crystal's have r²SCAN's shift from spin–orbit coupling, which nothing else has, and a glass's lie in the tails of its bands. Against 10 measured activation energies of H₂'s reaction with dangling bonds and of the H's loss, with zero-point terms, HSE06 was 0.35 eV off on average (16% of their size). That missed our marks, but beat predicting no change between like cases. The others' mean misses were: HISS 0.36 eV (17%), r²SCAN 0.39 eV (18%). At the Si and Ge of a channel, its barriers counted from H₂ in the gas were on average 0.33 eV too low (21%), and its energies to free an H atom 0.48 eV too high (18%). Some of the measured barriers count from H₂ dissolved in the oxide, which could move that first error by 0.1 eV (6%) either way. Those are all in Si, SiGe, SiC or SiO₂, and no other material's, passivant's or step's energy was checked. r²SCAN's anharmonic X–H stretches were on average 2.6% from 12 measured ones, some of them on free surfaces. That failed our check, as it did no better between like cases than predicting no change. Against 10 measured levels of dangling bonds at Si and SiC under SiO₂, HSE06 was 0.58 eV off on average (28% of the gap). That failed our check, as it did no better between like cases than predicting no change. On Si its +1/0 levels were on average 0.31 eV too low (28%), and its 0/−1 levels 0.13 eV too high (12%). On SiC those of a C adatom over a second-layer C, which may not be the measured centre, were 2.01 eV too high (62%). Against 46 measured levels of main-group defects in bulk crystals, placed in the middle of such stacks' channels, HSE06 gave a value for 43, and was 0.13 eV off on average (7% of the gap). That missed our marks, but beat predicting no change between like cases. Against 24 measured levels of transition metals placed likewise, HSE06 was 0.18 eV off on average (13% of the gap). That passed our check. Against 9 measured levels in insulators, which are less surely assigned, HSE06 gave a value for 7, and was 0.54 eV off on average (8% of the insulator's calculated gap), mostly too low. That missed our marks, but beat predicting no change between like cases. Against 36 measured valence offsets at insulators, HSE06 was 0.73 eV off on average (36% of their size), mostly too low. That missed our marks, but beat predicting no change between like cases. HSE06's isotropic hyperfine couplings were a median of 22% from 9 measured ones. That missed our marks, but beat predicting no change between like cases. For SiO₂ on Si(001) (model 3), the HSE06 barrier for holes from Si into amorphous SiO₂, as a mean over its interfaces, is 0.69 eV (15%) under the median of 4 laboratories' measurements. For SiO₂ on Si(001) (model 3), the HSE06 barrier for electrons from the valence edge of Si into amorphous SiO₂, as a mean over its interfaces, is 0.55 eV (13%) under the median of 2 laboratories' measurements. On SiO₂ on Si(001) (model 3): The disorder of so small a cell leaves a built-in field of about 0.5 V/nm in the film, in HSE06, which shifts its levels with depth."], "members": [{"member": "at a depth of -0.3 Å (O208, which was bonded to two Si)", "note": "In HSE06 these two charges are never the lowest together. With the passivant: In HSE06 these atoms have left their sites in the clean stack, by up to 2.2 Å: in charge +1, N209. The energies and levels of such a charge include that rearrangement.", "HSE06": 0.37, "TASK": 0.15, "r²SCAN": 0.2}, {"member": "at a depth of 0.4 Å (O203, which was bonded to two Si)", "note": "In HSE06's charge +1, 0 and −1 the passivated vacancy has moved or spread, by the test that the bare one has. Such a charge's energies and levels include that rearrangement.", "HSE06": 0.94, "HISS": 1.3, "TASK": 0.76, "r²SCAN": 0.71}, {"member": "at a depth of 1.8 Å (O200, which was bonded to two Si)", "note": "Bare: In charge 0 the atoms ended in different forms in HSE06 and r²SCAN, so part of their difference is one of structure. With the passivant: In HSE06 these atoms have left their sites in the clean stack, by up to 2.2 Å: in charge +1, 0 and −1, N209. The energies and levels of such a charge include that rearrangement. With the passivant: In HSE06's charge 0 one of the stack's own H atoms has left its bond (Si100–H106), which makes another defect. Its energy and levels include that reaction."}, {"member": "at a depth of 5.6 Å (O153, which was bonded to two Si)", "note": "Bare: In HSE06 these atoms have left their sites in the clean stack, by up to 1.8 Å: in charge +2, Si118, Si137, O152 and O188; in charge +1, Si137. The energies and levels of such a charge include that rearrangement.", "HSE06": -0.2, "HISS": 0.12, "TASK": -0.66}]}]}